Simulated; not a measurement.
{"formula": "PbInI2Cl", "space_group": "Cmcm", "property": "band gap", "method": {"name": "HSE06, without phonons or spin–orbit coupling, but for the values that name the coupling", "program": "dft", "known_error": "In our tests on 56 compounds of Tl, Pb or Bi, HSE06 without spin–orbit coupling missed the measured gap by 0.5 eV on average, and was usually too wide."}, "notes": ["HSE06's band edges were sought on its k-mesh, at points where the ground state's bands lie at or near their edges, and where its own levels pointed to a narrower gap. So a place that symmetry doesn't fix is usually taken from those bands, and is only rough.", "The change that spin–orbit coupling makes to the gap is from HSE06 made self-consistent with it.", "If this is a halide perovskite, its gap with the coupling is far too narrow: in our tests by 0.5 eV with germanium, and in static cubic cells by 1.1 to 2.1 with tin and 1.5 with lead.", "Coordinates of k are in the reciprocal axes of the conventional cell."], "values": {"band_gap_eV": 2.74, "gap_type": "indirect", "valence_top_at": "near k = (0, 1, 0.26)", "conduction_bottom_at": "zone-boundary point k = (0.5, 0.5, 0)", "least_direct_gap_eV": 2.81, "least_direct_gap_at": "near k = (0, 1, 0.26)", "band_gap_with_spin_orbit_eV": 2.06, "gap_type_with_spin_orbit": "direct, or nearly so", "least_direct_gap_with_spin_orbit_eV": 2.06}, "structure": {"cell": {"a": 4.586, "b": 14.895, "c": 10.758}, "sites": [["Pb", "4a", 0, 0, 0], ["In", "4c", 0, 0.2804, 0.25], ["I", "8f", 0, 0.3557, 0.5611], ["Cl", "4c", 0, 0.9242, 0.25]], "relaxed_in": "r²SCAN+rVV10", "starting_structure": "a calculated one from the Alexandria database"}, "ground_state": {"method": "r²SCAN+rVV10", "program": "dft", "energy_above_hull_meV_per_atom": 35, "band_gap_eV": 2.37, "band_gap_with_spin_orbit_eV": 1.72, "magnetic_order": "none"}, "run_times": {"this_property": ["HSE06 single point with band energies, 2 runs (10 atoms): 15 s (12 k-points, bands at 3 k-points) and 60 s (45 k-points, bands at 11 k-points) on 16 vCPUs (Intel Xeon).", "HSE06+SOC single point with band energies (10 atoms, 12 k-points, bands at 3 k-points): 59 s on 16 vCPUs (AMD EPYC).", "Together these used 36 vCPU-minutes."]}}